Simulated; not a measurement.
{"material": "amorphous In₉₁Mg₉ oxide", "family": "amorphous oxide semiconductors", "design": {"base": "In", "second": "Mg", "second_percent": 9, "third": null, "third_percent": 0, "fourth": null, "fourth_percent": 0}, "nominal_atomic_percent": {"In": 37.07, "Mg": 3.67, "O": 59.27}, "method": "One cell of this glass, which learned potentials quenched from the melt and DFT then relaxed. One cell's values scatter about the glass's. Springs kept the hot anions from pairing. So fast a quench leaves more disorder than a real glass has, and the composition may really crystallise or unmix. VASP then calculated the cells in r²SCAN+rVV10 at one k-point, without spin. A cell counts as relaxed if no force is over 0.15 eV/Å. A learned potential proposes how the ions follow a strain or a field, and directions in which it slides are pinned. That can leave one cell's modulus a fifth too high. The moduli are Voigt's averages, an upper bound. Neighbours are counted within 1.32 times the cation's usual distance to its three nearest anions, and their means are over the cations. The mean bond length averages each kind of bond's median. The formation energy is from the elements' crystals and molecules, whose runs had their own cutoff and k-meshes, with no correction. The electrons' responses are plain r²SCAN's. ε∞ is from our DFT code, by perturbation theory on a 3×3×3 mesh, with the cells as VASP had relaxed them. The ions' part of κ is VASP's, with Born charges from a finite field at one k-point. The spectrum is VASP's, of independent electrons on a 3×3×3 mesh, with the empty bands raised by HSE06's shift. Tauc's line is fitted where α is 30,000 to 200,000 per cm, and no gap is given where it ends well below the cells' lowest transitions. The index is at 633 nm, from our DFT code's ε∞, with that spectrum's dispersion.", "check_against_measurements": {"summary": "Against measurements on dense films and bulk glasses of oxides and oxynitrides, this method's mean error, and its root-mean-square error in a change, were: density 1% low and 5% (45 cases); Young's modulus 18% low and 21% (29 cases); index 1% high and 3% (34 cases); dielectric constant κ 3% low and 37% (76 cases); Tauc gap 13% low and 23% (31 cases, and 1 with no value). Over amorphous materials of all sorts, they were 1% high and 2% for 50 bond lengths, and 1% high and 13% for 53 coordination numbers. No formation energy or thermal conductivity was compared. Those cases had ε∞ from VASP's finite field at one k-point, so the index and κ with our DFT code's ε∞ haven't been compared with measurements.", "properties": {"density": {"bar": "met", "least_change_taken_as_resolved": "12%"}, "Young's modulus": {"bar": "missed, with an error in a change of 21% (23% among films), against a bar of 11% and 64% for predicting no change", "least_change_taken_as_resolved": "26%"}, "refractive index": {"bar": "missed, with an error in a change of 4.1% among films, against a bar of 3.5% and 19% for predicting no change", "least_change_taken_as_resolved": "7%"}, "dielectric constant κ": {"bar": "missed, with an error in a change of 37% (45% among films), against a bar of 15% and 90% for predicting no change", "least_change_taken_as_resolved": "57%"}, "mean bond length": {"bar": "missed, with an error in a change of 2.7% among films, against a bar of 2% and 22% for predicting no change", "least_change_taken_as_resolved": "4%"}, "mean coordination number": {"bar": "missed, with an error in a change of 13% (15% among films), against a bar of 10% and 69% for predicting no change", "least_change_taken_as_resolved": "17%"}}}, "atoms_in_the_cell": {"In": 38, "Mg": 4, "O": 61}, "density_g_per_cm3": 6.862, "youngs_modulus_gpa": 125.551, "mean_coordination": 5.81, "mean_bond_length_angstrom": 2.165, "formation_energy_ev_per_atom": -1.892, "static_dielectric_constant": 17.143, "refractive_index": 2.189, "bulk_modulus_gpa": 132.576, "shear_modulus_gpa": 46.772, "electronic_dielectric_constant": 4.496, "hse06_gap_between_levels_at_gamma_ev": 2.321, "failures": [], "structure_from_the_learned_potential": {"cubic_cell_side_angstrom": 10.968, "positions_angstrom": {"In": [[4.487, 5.81, 9.861], [3.136, 3.701, 3.905], [6.206, 4.757, 2.348], [5.592, 2.773, 8.13], [5.838, 1.866, 3.704], [5.231, 9.937, 9.977], [3.927, 8.57, 7.35], [8.471, 2.358, 1.818], [10.181, 10.853, 0.497], [2.215, 9.177, 10.686], [1.003, 7.623, 7.525], [2.293, 4.618, 7.689], [10.426, 2.83, 9.549], [7.066, 7.482, 7.552], [7.556, 5.028, 10.096], [10.0, 5.238, 1.386], [2.462, 1.157, 9.029], [10.615, 10.656, 8.332], [7.803, 7.814, 1.409], [0.162, 8.276, 2.367], [5.294, 2.145, 0.414], [0.645, 10.133, 5.438], [1.356, 6.244, 10.249], [3.122, 1.098, 5.833], [0.175, 2.008, 3.648], [8.843, 4.896, 4.257], [8.768, 10.559, 3.989], [8.25, 2.303, 6.346], [5.748, 10.025, 2.056], [2.183, 3.564, 0.828], [9.626, 5.394, 7.32], [2.745, 0.432, 1.955], [3.67, 6.712, 2.112], [6.596, 7.609, 4.43], [6.397, 10.558, 6.497], [3.411, 9.216, 4.276], [1.217, 6.121, 4.38], [5.109, 5.033, 5.936]], "Mg": [[9.563, 8.117, 9.948], [9.438, 7.954, 5.791], [7.963, 0.779, 9.417], [0.263, 2.164, 6.611]], "O": [[7.044, 1.171, 7.664], [7.361, 3.418, 3.617], [5.397, 7.177, 6.192], [7.289, 0.827, 4.941], [0.607, 8.337, 9.532], [9.753, 3.73, 5.913], [7.644, 8.979, 5.854], [2.237, 8.586, 6.014], [2.316, 5.017, 2.505], [2.085, 7.757, 3.281], [4.876, 8.219, 3.191], [2.965, 6.942, 8.292], [6.073, 0.826, 10.028], [4.482, 0.191, 3.247], [9.016, 7.254, 8.16], [1.226, 2.888, 8.257], [8.908, 4.121, 8.823], [5.839, 3.68, 10.028], [0.665, 0.564, 9.965], [1.593, 2.56, 5.146], [2.774, 4.674, 10.119], [4.343, 4.536, 7.809], [10.557, 9.171, 6.94], [9.979, 3.56, 2.856], [2.078, 10.865, 4.138], [9.084, 10.091, 9.633], [6.304, 6.398, 9.144], [10.926, 6.605, 5.986], [6.706, 1.132, 1.859], [3.084, 7.313, 0.117], [0.242, 4.033, 0.114], [5.874, 9.188, 8.119], [3.282, 9.947, 9.035], [10.328, 6.197, 3.33], [5.238, 5.921, 0.936], [9.584, 8.919, 1.081], [4.843, 5.348, 3.9], [10.175, 0.872, 5.185], [6.702, 3.762, 6.624], [3.932, 10.099, 0.772], [1.145, 10.031, 1.352], [0.562, 5.648, 8.388], [10.255, 9.042, 4.178], [8.765, 6.551, 0.033], [6.467, 9.003, 0.395], [9.758, 0.733, 2.456], [9.707, 1.561, 7.905], [0.437, 6.734, 0.987], [3.18, 1.803, 0.037], [4.73, 3.123, 2.183], [1.383, 0.431, 7.065], [8.14, 6.318, 5.683], [3.976, 1.559, 7.724], [4.445, 2.586, 5.078], [7.504, 6.382, 2.955], [7.957, 4.238, 1.046], [1.871, 2.243, 2.436], [9.108, 1.682, 10.83], [7.416, 9.209, 3.1], [4.412, 10.224, 5.916], [2.611, 5.121, 5.586]]}}, "structure_relaxed_by_dft": {"cubic_cell_side_angstrom": 10.957, "positions_angstrom": {"In": [[4.485, 5.803, 9.837], [3.133, 3.697, 3.899], [6.199, 4.751, 2.347], [5.589, 2.768, 8.124], [5.831, 1.861, 3.705], [5.224, 9.922, 9.966], [3.924, 8.556, 7.339], [8.459, 2.354, 1.818], [10.164, 10.838, 0.502], [2.214, 9.171, 10.672], [0.992, 7.61, 7.513], [2.292, 4.599, 7.661], [10.428, 2.804, 9.549], [7.069, 7.477, 7.537], [7.55, 5.02, 10.083], [9.99, 5.233, 1.38], [2.465, 1.15, 9.018], [10.607, 10.627, 8.331], [7.789, 7.802, 1.41], [0.162, 8.265, 2.359], [5.282, 2.151, 0.414], [0.644, 10.118, 5.434], [1.365, 6.239, 10.231], [3.123, 1.099, 5.824], [0.175, 2.016, 3.651], [8.838, 4.898, 4.253], [8.759, 10.549, 3.983], [8.25, 2.297, 6.339], [5.736, 10.019, 2.053], [2.185, 3.564, 0.83], [9.621, 5.375, 7.323], [2.732, 0.439, 1.952], [3.669, 6.711, 2.102], [6.576, 7.6, 4.421], [6.388, 10.548, 6.496], [3.406, 9.213, 4.267], [1.223, 6.12, 4.369], [5.118, 5.027, 5.931]], "Mg": [[9.55, 8.101, 9.944], [9.431, 7.94, 5.761], [7.949, 0.772, 9.412], [0.264, 2.157, 6.611]], "O": [[7.041, 1.17, 7.66], [7.355, 3.411, 3.623], [5.379, 7.176, 6.183], [7.279, 0.824, 4.937], [0.6, 8.352, 9.512], [9.757, 3.725, 5.904], [7.642, 8.97, 5.849], [2.23, 8.568, 6.002], [2.312, 5.024, 2.5], [2.087, 7.758, 3.275], [4.868, 8.216, 3.179], [2.965, 6.935, 8.294], [6.055, 0.832, 10.013], [4.467, 0.197, 3.252], [9.014, 7.228, 8.171], [1.236, 2.878, 8.25], [8.911, 4.102, 8.826], [5.827, 3.684, 10.021], [0.655, 0.589, 9.965], [1.597, 2.567, 5.15], [2.777, 4.667, 10.116], [4.34, 4.527, 7.798], [10.531, 9.154, 6.926], [9.972, 3.564, 2.852], [2.065, 10.863, 4.126], [9.067, 10.072, 9.628], [6.302, 6.382, 9.114], [10.91, 6.585, 5.972], [6.691, 1.129, 1.856], [3.088, 7.313, 0.116], [0.243, 4.018, 0.122], [5.873, 9.178, 8.112], [3.276, 9.94, 9.017], [10.32, 6.206, 3.322], [5.24, 5.916, 0.928], [9.563, 8.91, 1.086], [4.847, 5.356, 3.896], [10.162, 0.875, 5.185], [6.714, 3.764, 6.621], [3.927, 10.099, 0.772], [1.138, 10.023, 1.348], [0.568, 5.635, 8.378], [10.246, 9.034, 4.167], [8.754, 6.537, 0.038], [6.448, 8.98, 0.391], [9.754, 0.74, 2.457], [9.707, 1.551, 7.897], [0.43, 6.736, 0.968], [3.172, 1.801, 0.036], [4.711, 3.12, 2.192], [1.39, 0.419, 7.059], [8.121, 6.313, 5.686], [3.976, 1.558, 7.71], [4.449, 2.592, 5.084], [7.499, 6.37, 2.958], [7.939, 4.226, 1.046], [1.867, 2.252, 2.439], [9.086, 1.675, 10.826], [7.399, 9.205, 3.097], [4.406, 10.209, 5.909], [2.614, 5.12, 5.573]]}}, "run_times": ["r²SCAN response to a field in our DFT code, 4 runs (98 to 103 atoms): 27 to 35 s each on one H100."]}